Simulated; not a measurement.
{"material": "monolayer MoTe₂ on NiTe₂", "family": "contacts to monolayer semiconductors", "design": {"channel": "MoTe2", "contact": "NiTe2", "face": null}, "system": "monolayer MoTe₂ on NiTe₂", "channel": "MoTe₂", "contact": "NiTe₂", "contact_structure": "1T", "contact_face": "(0001)", "method": "One unstrained sheet on a slab of the contact, relaxed in r²SCAN+rVV10 by our DFT code, with 0.1 eV of Gaussian smearing, from a structure that the learned potential PET-MAD had chosen and relaxed. The free sheet's HSE06 band edges, with spin–orbit shifts from r²SCAN in VASP, are placed by the electrostatic potential at the sheet's innermost atoms. The values are the cells' weighted mean.", "check_against_measurements": {"summary": "Against published spectra of 18 monolayers on clean conductors (such as those of Bruix et al.), hole barriers were 0.20 eV off (root mean square, and 0.64 at worst), and the change from one channel to another 0.13 eV off, while three monolayer transistors' electron barriers (Xing et al. and Liu et al.) were 0.16 to 0.63 eV under the calculated ones. The change from one contact to another is much less sure: in those spectra it was 0.23 eV off, no better than predicting no change (0.20), and in devices, mostly of thicker flakes that were calculated as one sheet, it was 0.34 eV off against 0.42, a gain that rests on one laboratory's series, with only 5 of 14 large calculated changes measured at half their size or more. One more measured contact gave no result, as its relaxation didn't settle. A later comparison, with one spectrum each of MoSSe, WSSe, PtTe₂, phosphorene, arsenene and PbI₂ (such as that of Sakano et al.), was worse: their hole barriers were 0.38 eV off (0.73 for phosphorene), and a change of channel 0.41 eV, against 0.73 for predicting none. Beyond those, only the dichalcogenides of Mo and W, PtSe₂, InSe and GaSe were compared. The other properties, the metallic compounds and most of the other contacts weren't.", "properties": {"electron barrier": {"bar": "missed, with an error of 0.23 eV in a change of contact in spectra, against 0.20 for predicting no change, though it met the bar in devices and, over all the spectra, for a change of channel", "least_change_taken_as_resolved": "0.45 eV"}, "hole barrier": {"bar": "missed, with an error of 0.23 eV in a change of contact in spectra, against 0.20 for predicting no change, though it met the bar in devices and, over all the spectra, for a change of channel", "least_change_taken_as_resolved": "0.45 eV"}}, "failed": {"a barrier's change between two contacts, against spectra": "an error in a change of 0.23 eV, against a bar of 0.40 and 0.20 for predicting no change, though it beat that against devices"}}, "limits": "This is an ideal, clean and static contact to an undoped sheet, unlike a metal that is evaporated straight onto one. The free sheet's edges are moved rigidly, which leaves out the contact's screening of the gap and the mixing of their states. Barriers read from transistors can be far lower. Only pure Fe, Co and Ni have spin, and no charge density wave is looked for, though a contact's free top layer can relax into one. The sheet can shift one thin slab's work function by up to about 0.3 eV.", "definitions": "The electron barrier is the sheet's conduction edge less the Fermi level, and the hole barrier the Fermi level less its valence edge. The spacing is between the two facing planes of atoms. The work of separation parts the two without letting either relax.", "free_sheet": {"structure": "2H", "lattice_A": [3.539, 3.539], "ionisation_energy_eV": 5.079, "electron_affinity_eV": 3.703}, "values": {"electron_barrier_eV": 0.725, "hole_barrier_eV": 0.65, "work_function_of_slab_underside_eV": 4.663, "vacuum_level_change_on_adding_sheet_eV": -0.231, "rigid_work_of_separation_J_per_m2": 0.306, "spacing_between_outer_planes_A": 3.64}, "cells": [{"contact_thickness": "2 layers", "contact_strains": [0.0015, 0.0015], "area_A2": 206.06, "weight": 1, "values": {"electron_barrier_eV": 0.725, "hole_barrier_eV": 0.65, "work_function_of_slab_underside_eV": 4.663, "vacuum_level_change_on_adding_sheet_eV": -0.231, "rigid_work_of_separation_J_per_m2": 0.306, "spacing_between_outer_planes_A": 3.64}, "largest_force_eV_per_A": 0.016, "structure_from_learned_potential": {"cell_A": [[-1.769, -15.323, 0.0], [12.386, -9.194, 0.0], [0.0, 0.0, 29.225]], "symbols": ["Mo", "Te", "Te", "Mo", "Te", "Te", "Mo", "Te", "Te", "Mo", "Te", "Te", "Mo", "Te", "Te", "Mo", "Te", "Te", "Mo", "Te", "Te", "Mo", "Te", "Te", "Mo", "Te", "Te", "Mo", "Te", "Te", "Mo", "Te", "Te", "Mo", "Te", "Te", "Mo", "Te", "Te", "Mo", "Te", "Te", "Mo", "Te", "Te", "Mo", "Te", "Te", "Mo", "Te", "Te", "Mo", "Te", "Te", "Mo", "Te", "Te", "Te", "Te", "Te", "Te", "Te", "Te", "Te", "Te", "Te", "Te", "Te", "Te", "Te", "Te", "Te", "Te", "Ni", "Ni", "Ni", "Ni", "Ni", "Ni", "Ni", "Ni", "Ni", "Ni", "Ni", "Ni", "Ni", "Ni", "Ni", "Ni", "Te", "Te", "Te", "Te", "Te", "Te", "Te", "Te", "Te", "Te", "Te", "Te", "Te", "Te", "Te", "Te", "Te", "Te", "Te", "Te", "Te", "Te", "Te", "Te", "Te", "Te", "Te", "Te", "Te", "Te", "Te", "Te", "Ni", "Ni", "Ni", "Ni", "Ni", "Ni", "Ni", "Ni", "Ni", "Ni", "Ni", "Ni", "Ni", "Ni", "Ni", "Ni", "Te", "Te", "Te", "Te", "Te", "Te", "Te", "Te", "Te", "Te", "Te", "Te", "Te", "Te", "Te", "Te"], "positions_A": [[14.151, -35.312, 20.427], [14.16, -33.277, 22.221], [14.164, -33.27, 18.616], [12.39, -32.259, 20.424], [12.383, -30.216, 22.221], [12.369, -30.207, 18.632], [10.611, -29.183, 20.429], [10.622, -27.143, 22.221], [10.63, -27.134, 18.626], [19.464, -38.398, 20.428], [19.472, -36.352, 22.221], [19.471, -36.365, 18.629], [17.708, -35.32, 20.431], [17.705, -33.28, 22.222], [17.715, -33.28, 18.625], [15.932, -32.262, 20.426], [15.928, -30.222, 22.222], [15.923, -30.228, 18.623], [14.156, -29.203, 20.431], [14.166, -27.154, 22.22], [14.173, -27.16, 18.646], [12.395, -26.122, 20.428], [12.393, -24.085, 22.222], [12.398, -24.084, 18.616], [10.617, -23.076, 20.426], [10.618, -21.028, 22.222], [10.612, -21.03, 18.649], [21.236, -35.32, 20.423], [21.235, -33.282, 22.22], [21.228, -33.28, 18.614], [19.47, -32.251, 20.426], [19.464, -30.211, 22.222], [19.46, -30.198, 18.626], [17.69, -29.191, 20.426], [17.702, -27.152, 22.22], [17.706, -27.154, 18.614], [15.94, -26.126, 20.425], [15.927, -24.087, 22.222], [15.925, -24.082, 18.617], [14.159, -23.062, 20.424], [14.161, -21.023, 22.223], [14.16, -21.022, 18.618], [12.393, -20.005, 20.429], [12.396, -17.962, 22.222], [12.398, -17.97, 18.624], [10.633, -16.929, 20.429], [10.621, -14.892, 22.225], [10.621, -14.89, 18.619], [21.231, -29.187, 20.432], [21.243, -27.146, 22.222], [21.258, -27.138, 18.633], [19.467, -26.128, 20.424], [19.462, -24.09, 22.222], [19.455, -24.086, 18.624], [17.691, -23.065, 20.429], [17.697, -21.018, 22.221], [17.699, -21.009, 18.652], [7.937, -18.394, 15.052], [4.881, -16.087, 15.066], [1.775, -13.785, 15.083], [-1.312, -11.468, 15.038], [8.413, -14.543, 15.071], [5.317, -12.265, 15.033], [2.21, -9.945, 15.064], [-0.884, -7.654, 15.072], [8.855, -10.692, 15.055], [5.736, -8.421, 15.067], [2.682, -6.138, 15.054], [-0.438, -3.834, 15.067], [9.307, -6.907, 15.062], [6.205, -4.573, 15.068], [3.085, -2.282, 15.04], [-0.006, -0.001, 15.068], [9.288, -16.596, 13.758], [6.203, -14.304, 13.736], [3.091, -11.999, 13.749], [0.006, -9.689, 13.733], [9.734, -12.76, 13.753], [6.637, -10.459, 13.739], [3.543, -8.172, 13.73], [0.449, -5.873, 13.753], [10.181, -8.931, 13.726], [7.08, -6.634, 13.758], [3.988, -4.335, 13.743], [0.877, -2.039, 13.737], [8.846, -20.429, 13.736], [5.747, -18.127, 13.726], [2.659, -15.821, 13.75], [-0.436, -13.535, 13.756], [7.086, -16.343, 12.439], [3.985, -14.038, 12.45], [0.884, -11.742, 12.452], [10.173, -18.632, 12.449], [7.526, -12.505, 12.449], [4.423, -10.215, 12.442], [1.332, -7.904, 12.436], [10.619, -14.807, 12.467], [7.964, -8.669, 12.447], [4.874, -6.378, 12.45], [1.771, -4.082, 12.452], [11.056, -10.978, 12.436], [6.632, -20.174, 12.446], [3.536, -17.863, 12.441], [0.445, -15.572, 12.455], [9.744, -22.467, 12.441], [7.962, -18.388, 9.614], [4.866, -16.09, 9.614], [1.769, -13.791, 9.614], [-1.327, -11.493, 9.614], [8.405, -14.557, 9.614], [5.308, -12.259, 9.614], [2.212, -9.96, 9.614], [-0.885, -7.662, 9.614], [8.847, -10.726, 9.614], [5.75, -8.428, 9.614], [2.654, -6.129, 9.614], [-0.442, -3.831, 9.614], [9.289, -6.896, 9.614], [6.193, -4.597, 9.614], [3.096, -2.298, 9.614], [0.0, 0.0, 9.614], [9.289, -16.6, 8.329], [6.193, -14.302, 8.329], [3.096, -12.003, 8.329], [0.0, -9.705, 8.329], [9.732, -12.77, 8.329], [6.635, -10.471, 8.329], [3.539, -8.172, 8.329], [0.442, -5.874, 8.329], [10.174, -8.939, 8.329], [7.078, -6.64, 8.329], [3.981, -4.342, 8.329], [0.885, -2.043, 8.329], [8.847, -20.431, 8.329], [5.75, -18.133, 8.329], [2.654, -15.834, 8.329], [-0.442, -13.536, 8.329], [7.078, -16.345, 7.0], [3.981, -14.046, 7.0], [0.885, -11.748, 7.0], [10.174, -18.644, 7.0], [7.52, -12.514, 7.0], [4.424, -10.216, 7.0], [1.327, -7.917, 7.0], [10.616, -14.813, 7.0], [7.962, -8.683, 7.0], [4.866, -6.385, 7.0], [1.769, -4.086, 7.0], [11.059, -10.982, 7.0], [6.635, -20.176, 7.0], [3.539, -17.877, 7.0], [0.442, -15.579, 7.0], [9.732, -22.474, 7.0]]}, "structure_after_dft": {"cell_A": [[-1.769, -15.323, 0.0], [12.386, -9.194, 0.0], [0.0, 0.0, 29.225]], "symbols": ["Mo", "Te", "Te", "Mo", "Te", "Te", "Mo", "Te", "Te", "Mo", "Te", "Te", "Mo", "Te", "Te", "Mo", "Te", "Te", "Mo", "Te", "Te", "Mo", "Te", "Te", "Mo", "Te", "Te", "Mo", "Te", "Te", "Mo", "Te", "Te", "Mo", "Te", "Te", "Mo", "Te", "Te", "Mo", "Te", "Te", "Mo", "Te", "Te", "Mo", "Te", "Te", "Mo", "Te", "Te", "Mo", "Te", "Te", "Mo", "Te", "Te", "Te", "Te", "Te", "Te", "Te", "Te", "Te", "Te", "Te", "Te", "Te", "Te", "Te", "Te", "Te", "Te", "Ni", "Ni", "Ni", "Ni", "Ni", "Ni", "Ni", "Ni", "Ni", "Ni", "Ni", "Ni", "Ni", "Ni", "Ni", "Ni", "Te", "Te", "Te", "Te", "Te", "Te", "Te", "Te", "Te", "Te", "Te", "Te", "Te", "Te", "Te", "Te", "Te", "Te", "Te", "Te", "Te", "Te", "Te", "Te", "Te", "Te", "Te", "Te", "Te", "Te", "Te", "Te", "Ni", "Ni", "Ni", "Ni", "Ni", "Ni", "Ni", "Ni", "Ni", "Ni", "Ni", "Ni", "Ni", "Ni", "Ni", "Ni", "Te", "Te", "Te", "Te", "Te", "Te", "Te", "Te", "Te", "Te", "Te", "Te", "Te", "Te", "Te", "Te"], "positions_A": [[14.149, -35.312, 20.425], [14.159, -33.274, 22.22], [14.163, -33.272, 18.619], [12.39, -32.259, 20.421], [12.379, -30.215, 22.219], [12.371, -30.206, 18.638], [10.608, -29.182, 20.428], [10.621, -27.14, 22.219], [10.627, -27.136, 18.63], [19.464, -38.402, 20.427], [19.472, -36.353, 22.219], [19.468, -36.364, 18.634], [17.71, -35.321, 20.429], [17.706, -33.278, 22.221], [17.712, -33.282, 18.627], [15.934, -32.264, 20.425], [15.926, -30.222, 22.222], [15.922, -30.227, 18.628], [14.156, -29.205, 20.43], [14.167, -27.153, 22.216], [14.172, -27.159, 18.649], [12.397, -26.122, 20.426], [12.392, -24.085, 22.223], [12.395, -24.084, 18.622], [10.617, -23.079, 20.425], [10.616, -21.028, 22.217], [10.608, -21.031, 18.649], [21.235, -35.321, 20.421], [21.232, -33.282, 22.22], [21.228, -33.28, 18.618], [19.47, -32.251, 20.424], [19.461, -30.209, 22.221], [19.46, -30.201, 18.631], [17.688, -29.192, 20.425], [17.702, -27.151, 22.22], [17.702, -27.155, 18.617], [15.942, -26.125, 20.424], [15.926, -24.085, 22.222], [15.923, -24.081, 18.622], [14.159, -23.062, 20.426], [14.159, -21.021, 22.222], [14.158, -21.024, 18.622], [12.392, -20.007, 20.426], [12.397, -17.962, 22.22], [12.397, -17.968, 18.626], [10.636, -16.929, 20.428], [10.62, -14.891, 22.225], [10.62, -14.89, 18.622], [21.23, -29.186, 20.43], [21.243, -27.142, 22.219], [21.255, -27.14, 18.637], [19.467, -26.13, 20.421], [19.459, -24.09, 22.22], [19.453, -24.087, 18.628], [17.689, -23.064, 20.427], [17.696, -21.014, 22.217], [17.697, -21.008, 18.652], [7.931, -18.386, 14.985], [4.877, -16.098, 14.999], [1.771, -13.789, 15.009], [-1.31, -11.474, 14.969], [8.408, -14.548, 14.997], [5.308, -12.275, 14.965], [2.21, -9.945, 14.999], [-0.887, -7.661, 14.997], [8.861, -10.699, 14.988], [5.722, -8.422, 15.001], [2.669, -6.149, 14.983], [-0.442, -3.834, 14.993], [9.303, -6.921, 14.997], [6.208, -4.57, 15.0], [3.079, -2.284, 14.968], [-0.015, -0.003, 14.999], [9.285, -16.596, 13.688], [6.198, -14.309, 13.672], [3.09, -12.001, 13.684], [0.006, -9.692, 13.668], [9.734, -12.762, 13.684], [6.634, -10.462, 13.69], [3.537, -8.174, 13.66], [0.444, -5.876, 13.684], [10.178, -8.936, 13.658], [7.077, -6.637, 13.702], [3.986, -4.338, 13.688], [0.873, -2.039, 13.672], [8.844, -20.431, 13.689], [5.746, -18.127, 13.657], [2.656, -15.827, 13.684], [-0.44, -13.536, 13.688], [7.08, -16.347, 12.38], [3.982, -14.044, 12.404], [0.884, -11.744, 12.403], [10.171, -18.638, 12.407], [7.522, -12.509, 12.406], [4.421, -10.217, 12.393], [1.33, -7.91, 12.376], [10.616, -14.81, 12.419], [7.96, -8.675, 12.406], [4.872, -6.382, 12.409], [1.768, -4.086, 12.406], [11.053, -10.979, 12.377], [6.631, -20.178, 12.406], [3.536, -17.869, 12.39], [0.441, -15.575, 12.407], [9.737, -22.471, 12.394], [7.962, -18.388, 9.664], [4.866, -16.09, 9.664], [1.769, -13.791, 9.664], [-1.327, -11.493, 9.664], [8.405, -14.557, 9.664], [5.308, -12.259, 9.664], [2.212, -9.96, 9.664], [-0.885, -7.662, 9.664], [8.847, -10.726, 9.664], [5.75, -8.428, 9.664], [2.654, -6.129, 9.664], [-0.442, -3.831, 9.664], [9.289, -6.896, 9.664], [6.193, -4.597, 9.664], [3.096, -2.298, 9.664], [0.0, 0.0, 9.664], [9.289, -16.6, 8.383], [6.193, -14.302, 8.383], [3.096, -12.003, 8.383], [0.0, -9.705, 8.383], [9.732, -12.77, 8.383], [6.635, -10.471, 8.383], [3.539, -8.172, 8.383], [0.442, -5.874, 8.383], [10.174, -8.939, 8.383], [7.078, -6.64, 8.383], [3.981, -4.342, 8.383], [0.885, -2.043, 8.383], [8.847, -20.431, 8.383], [5.75, -18.133, 8.383], [2.654, -15.834, 8.383], [-0.442, -13.536, 8.383], [7.078, -16.345, 7.064], [3.981, -14.046, 7.064], [0.885, -11.748, 7.064], [10.174, -18.644, 7.064], [7.52, -12.514, 7.064], [4.424, -10.216, 7.064], [1.327, -7.917, 7.064], [10.616, -14.813, 7.064], [7.962, -8.683, 7.064], [4.866, -6.385, 7.064], [1.769, -4.086, 7.064], [11.059, -10.982, 7.064], [6.635, -20.176, 7.064], [3.539, -17.877, 7.064], [0.442, -15.579, 7.064], [9.732, -22.474, 7.064]]}}], "run_times": ["starting structure from the learned potential PET-MAD (153 atoms): 43 s on 16 vCPUs (AMD EPYC).", "r²SCAN+rVV10 relaxation in our DFT code (153 atoms): 2,286 s on 60 vCPUs (AMD EPYC).", "r²SCAN+rVV10 single point in our DFT code (153 atoms): 375 s on 60 vCPUs (AMD EPYC).", "r²SCAN+rVV10 single points on the whole and its two parts in our DFT code (153 atoms): 436 s on 60 vCPUs (AMD EPYC)."]}